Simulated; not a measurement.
{"formula": "Mg3ZnO4", "space_group": "P-43m", "property": "point defect", "of": {"defect": "Li on Zn's site"}, "method": {"name": "DD-RSH-CAM supercell at one k-point, with the atoms held where r²SCAN left them after a search in PBEsol, and corrected for its size", "program": "VASP 6.6.1, with our DFT code for the band gap and the permittivities, and pydefect 0.10.1 for the correction", "known_error": "Four deep acceptors' levels were 0.4 to 1.2 eV deeper than measured."}, "notes": ["Charges from +1 to −1 were calculated, in a supercell of 72 atoms whose images lie 10.2 Å apart. There, at one mean-value k-point, away from Γ, VASP relaxed ten defect structures with PBEsol, and then, with r²SCAN, the best at each charge that the defect held. A relaxation stops, often at its first step in the second functional, once it is predicted to gain under 4 meV more in the first or 8 meV in the second, and that gain is counted. One that runs out of steps may have up to 50 meV left. The size correction (after Kumagai and Oba) uses a static permittivity of 6.3.", "VASP then ran DD-RSH-CAM on four of the defect's structures and on the perfect cell, with the atoms held. Those are the states that were stable in r²SCAN or might become so, and the hybrid hasn't tested any other charge. The valence-band top is the perfect cell's highest level, moved by r²SCAN's step from its k-point to the true top, and the gap of 6.5 eV is DD-RSH-CAM's by our DFT code. DD-RSH-CAM's share of exact exchange falls from 100% at short range to 32% at long range, which is the inverse of the crystal's electronic permittivity, and is half way between at 0.4 Å.", "This Li has no valence electron left to give once the defect's charge is −1, so at +1 the further holes are on the host's atoms. Only the nearest neighbours are listed, so longer bonds may be left out.", "The remaining notes are on the crystal's structure and ground state.", "The gap in r²SCAN is typically 20 to 30% too narrow, by our tests."], "caution": "Some of these results are doubtful; see the notes after them.", "structure": {"cell": {"a": 4.557}, "sites": [["Mg", "3c", 0, 0.5, 0.5], ["Zn", "1a", 0, 0, 0], ["O", "4e", 0.2518, 0.2518, 0.2518]], "relaxed_in": "r²SCAN", "starting_structure": "a calculated one from the Alexandria database"}, "values": {"host_band_gap_eV": 6.49, "stable_charges": [1, 0, -1], "further_charges_may_be_stable": true, "transition_levels": [{"charges": "+1/0", "above_valence_band_eV": 1.15, "below_conduction_band_eV": 5.33}, {"charges": "0/-1", "above_valence_band_eV": 2.93, "below_conduction_band_eV": 3.56}]}, "ground_state": {"method": "r²SCAN", "program": "our DFT code", "energy_above_hull_meV_per_atom": 107, "magnetic_order": "none"}, "notes_on_the_results": {"notes": ["As the Fermi level rises through the gap, the defect's charge goes from +1 to 0, then −1. (+1/0) lies 1.15 eV above the valence-band top and 5.33 eV below the conduction-band bottom. (0/−1) lies 2.93 eV above the valence-band top and 3.56 eV below the conduction-band bottom.", "Counting from the valence-band top, the study from r²SCAN's energies, in HSE06's gap of 4.5 eV, has (0/−1) at 1.80 eV. That puts (0/−1) 2.65 eV below HSE06's conduction-band bottom. That study's energy at a charge of 0 isn't plain r²SCAN's, whose self-interaction tends to spread a carrier. The trapped hole's energy is taken from its orbital, as calculated in the same structure without that carrier.", "At a charge of −1, it has 4 O at 2.00 to 2.04 Å, where Zn had 4 O at 1.99 Å. At a charge of 0, with one unpaired electron and 88% of the atoms' spin on one O, it has 3 O at 1.92 Å, where Zn had 4 O at 1.99 Å (of which 1 O is now 2.59 Å away), and lies 0.3 Å off the site. At a charge of +1, it has 4 O at 1.88 to 1.96 Å, where Zn had 4 O at 1.99 Å, and lies 0.3 Å off the site, and 2 O atoms have moved 0.9 Å off their sites, and two O have formed a bond of 1.54 Å.", "At a charge of +1, DD-RSH-CAM leaves a force of 1.4 eV/Å, net of any in the perfect cell, on an atom, so that state might gain up to some tenths of an eV by relaxing. With self-interaction taken out, the study in r²SCAN traps a hole 1.80 eV from the valence-band top, at a charge of 0. Methods can differ by half an eV or more on such a carrier, even on one structure.", "No starting structure put a second hole into the first one's distortion, so a state with two may lie lower than any here, which would deepen its level or add one.", "In the study in r²SCAN, the last hole at a charge of +1 is bound hardly more deeply, if at all, than one that traps itself in the perfect crystal, which gains 0.42 eV with its self-interaction avoided. So it may belong or pass to the host, and that charge may not be stable. In our tests on nine oxides of Zn, Cd or main-group metals, DD-RSH-CAM's gap was always wider than the measured one, by 0.7 eV on average. So this gap may be too wide, and levels may lie nearer one edge or both than is given.", "The remaining notes are on the crystal's structure and ground state.", "Another structure of this formula, one from the Materials Project in space group Pm-3m, lies 85 meV per atom below the crystal."]}, "run_times": {"this_property": ["Our DFT code, r²SCAN DFPT permittivity and Born charges with their ground state (8 atoms, 5×5×5 k-mesh, further k-points of its own for the field's response): 13 s on 4 vCPUs (AMD EPYC).", "Our DFT code, RPA@r²SCAN dielectric matrix at one q-point with its ground state (8 atoms, 4 k-points, 850 empty bands, 150 eV screening cutoff): 11 s on 4 vCPUs (AMD EPYC).", "Our DFT code, DD-RSH-CAM single point (8 atoms, 54 k-points): 9 s on 16 vCPUs (AMD EPYC).", "Our DFT code, DD-RSH-CAM's screened stand-in single point with band energies (8 atoms, 54 k-points, bands at 1 k-point): 12 s on 16 vCPUs (AMD EPYC).", "Our DFT code, r²SCAN single point (8 atoms, 5×5×5 k-mesh): 5 s on 4 vCPUs (AMD EPYC).", "Our DFT code, HSE06 single point with band energies (8 atoms, 54 k-points, bands at 1 k-point): 9 s on 16 vCPUs (AMD EPYC).", "Our DFT code, r²SCAN single point with band energies (8 atoms, 256 k-points, bands at 4 k-points): 7 s on 4 vCPUs (AMD EPYC).", "Our DFT code, r²SCAN DFPT Γ-point phonons, permittivity and Born charges with their ground state (8 atoms, 5×5×5 k-mesh, further k-points of its own for the field's response): 24 s on 4 vCPUs (AMD EPYC).", "pydefect, finite-size charge corrections, 15 runs: 2 to 3 s each on 4 vCPUs (AMD EPYC), summing to 37 s.", "Its runs, timed or not, include those on the perfect crystal, and the semilocal search for the defect's structures."]}}